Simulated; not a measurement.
{"formula": "Ca2ZrTiGe2O10", "space_group": "P-1", "property": "surface energy and band edges", "of": {"face": "(1 1 0)", "termination": "O, with O at 0.15 Å, O at 0.43 Å, O at 0.56 Å and Ca2ZrTiGe2O2 at 1.19 Å beneath it as cut"}, "method": {"name": "r²SCAN on a slab, with HSE06 for the band edges that are marked so", "program": "dft", "known_error": "In our tests on ten faces, ionisation energies were on average 0.4 eV off in HSE06 and 0.8 in r²SCAN, and up to 1.1 and 1.7 too low (MgO), and seven faces' affinities 0.3 and 0.4 eV off on average, and up to 0.9 and 1.2; the surface energy is untested."}, "notes": ["The band edges are the crystal's own, and leave out the face's states in the gap.", "The cut breaks 6.1 Ca–O (2.39 to 2.47 Å), 3.0 Ti–O (2.02 Å) and 3.0 Zr–O (2.09 Å) bonds per nm², for the two new faces together.", "The slab is bare and stoichiometric. A learned potential (PET-OMat) chose its cut and starting positions, from which r²SCAN relaxed it, with its middle held. A reconstruction may have been missed.", "The remaining notes are on the crystal's structure and ground state.", "In a wide-gap oxide of Ti, V, Nb, Ta, Mo or W, the gap in r²SCAN is typically 0 to 15% below the measured edge of absorption, by our tests."], "structure": {"cell": {"a": 5.479, "b": 5.728, "c": 7.316, "alpha": 104.93, "beta": 101.63, "gamma": 107.1}, "sites": [["Ca", "2i", 0.3356, 0.6772, 0.7063], ["Zr", "1a", 0, 0, 0], ["Ti", "1b", 0, 0, 0.5], ["Ge", "2i", 0.3248, 0.6865, 0.2538], ["O", "2i", 0.0921, 0.9405, 0.7389], ["O", "2i", 0.0769, 0.6773, 0.3764], ["O", "2i", 0.2855, 0.3766, 0.1091], ["O", "2i", 0.3187, 0.8858, 0.1101], ["O", "2i", 0.3821, 0.2315, 0.55]], "relaxed_in": "r²SCAN", "starting_structure": "a calculated one from the Materials Project", "slab": {"atoms": 96, "thickness_A": 18.4, "surface_cell": {"a": 7.32, "b": 9.02, "gamma": 87.6}}}, "values": {"surface_energy_J_per_m2": 0.84, "ionisation_energy_eV": 7.39, "electron_affinity_eV": 3.74, "ionisation_energy_hse06_eV": 8.14, "electron_affinity_hse06_eV": 3.21, "gap_at_face_eV": 3.09, "filled_surface_states_above_valence_top_eV": 0.56, "tensile_surface_stress_averaged_over_directions_N_per_m": 1.9, "outer_atoms_move_out_from_slab_middle_A": {"O": -0.19}}, "ground_state": {"method": "r²SCAN", "program": "dft", "energy_above_hull_meV_per_atom": 5, "magnetic_order": "none"}, "run_times": {"this_property": ["The learned potential PET-OMat, first guess at the structure, which DFT may not use (16 atoms): 11 s on 4 vCPUs (AMD EPYC).", "The learned potential PET-OMat, screening and relaxations of candidate slabs, 3 runs (at most 128 atoms): from 2.2 min (1 face) to 19 min (18 faces) on 16 vCPUs, summing to 24 min.", "r²SCAN relaxation in a fixed cell, 5 runs (cell with vacuum): from 34 s (48 atoms, 9 k-points, 7 steps) to 99 s (80 atoms, 9 k-points, 7 steps) on 16 vCPUs (AMD EPYC), summing to 4.4 min.", "r²SCAN single point, 8 runs (cell with vacuum): from 15 s (64 atoms, 4 k-points) to 54 s (80 atoms, 12 k-points) on 16 vCPUs (AMD EPYC), summing to 4.0 min.", "r²SCAN single point, 3 runs (16 atoms): from 11 s (60 k-points) to 17 s (72 k-points) on 4 vCPUs (AMD EPYC), summing to 43 s.", "r²SCAN single point with band energies, 2 runs (cell with vacuum): 93 s (96 atoms, 9 k-points, bands at 17 k-points) and 2.2 min (80 atoms, 12 k-points, bands at 29 k-points) on 16 vCPUs (AMD EPYC).", "r²SCAN single point with band energies, 2 runs (16 atoms, bands at 1 k-point): 9 s (36 k-points) and 12 s (48 k-points) on 4 vCPUs (AMD EPYC).", "HSE06 single point with band energies (16 atoms, 36 k-points, bands at 4 k-points): 19 s on 16 vCPUs (AMD EPYC).", "HSE06 single point, 2 runs (cell with vacuum): 70 s (48 atoms, 6 k-points) and 1.9 min (64 atoms, 4 k-points) on 16 vCPUs (AMD EPYC).", "Together these used 11 vCPU-hours.", "These runs were for 3 cuts of its faces together."]}}